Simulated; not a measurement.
{"formula": "Rb2HgF4", "space_group": "I4/mmm", "property": "effective masses", "method": {"name": "r²SCAN without spin–orbit coupling or phonons, as the bare bands' conductivity masses, averaged over each edge's carriers at 300 K", "program": "The DFT code and BoltzTraP2 26.3.1", "known_error": "In our tests against HSE06 with spin–orbit coupling, r²SCAN's mean masses were 8% off for the electrons of 12 semiconductors and 13% off for the holes of nine, which were mostly too light."}, "notes": ["A carrier's mass is the harmonic mean over directions.", "The distance to the next band is the least at one k-point, among the states within 0.1 eV of the edge.", "Spin–orbit coupling on its heavy atoms can change the masses markedly.", "Values are capped at 50 mₑ. A heavier mass is only rough, and the interpolation's noise can make it far too light.", "Coordinates of k are in the reciprocal axes of the conventional cell.", "The remaining notes are on the crystal's structure and ground state.", "A real form can lie above another if it is made at high pressure or temperature. DFT can also misrank two forms, as r²SCAN puts rutile above anatase, and hcp Co above bcc.", "The gap of a halide in r²SCAN is typically 25 to 35% too narrow, by our tests.", "With spin–orbit coupling a gap in r²SCAN is usually too narrow, so it needn't be nearer the real one than the gap without."], "values": {"electron_mass_mₑ": 0.64, "electron_masses_by_direction_mₑ": {"in the ab plane": 0.6, "along c": 0.76}, "electron_density_of_states_mass_mₑ": 0.64, "effective_density_of_conduction_states_at_300_K_per_cm3": 1.3e+19, "conduction_bottom_at": "Γ", "distance_to_the_next_conduction_band_eV": 3.67, "hole_mass_mₑ": 0.95, "hole_masses_by_direction_mₑ": {"in the ab plane": 0.63, "along c": "over 50"}, "hole_density_of_states_mass_mₑ": 2.4, "effective_density_of_valence_states_at_300_K_per_cm3": 9.5e+19, "valence_top_at": "zone-boundary point k = (0.5, 0.5, 0.5)", "distance_to_the_next_valence_band_eV": 0.17}, "structure": {"cell": {"a": 4.582, "c": 13.748}, "sites": [["Rb", "4e", 0, 0, 0.3594], ["Hg", "2a", 0, 0, 0], ["F", "4c", 0, 0.5, 0], ["F", "4e", 0, 0, 0.1631]], "relaxed_in": "r²SCAN", "starting_structure": "a calculated one from the Materials Project"}, "ground_state": {"method": "r²SCAN", "program": "dft", "energy_above_hull_meV_per_atom": 6, "magnetic_order": "none"}, "notes_on_the_results": {"notes": ["Holes, whose edge lies at the zone-boundary point k = (0.5, 0.5, 0.5): 0.63 mₑ in the ab plane and over 25000 along c, with a harmonic mean of 0.95. Their density-of-states mass, with all bands and valleys, is 2.42 mₑ. At the edge's own wavevector, the next band lies 0.24 eV lower. Among the states within 0.1 eV of the edge, that vertical distance falls to about 0.17 eV.", "The remaining notes are on the crystal's structure and ground state.", "The crystal lies 6 meV per atom above another structure of this formula, one from our own calculations in space group Cmce."]}, "run_times": {"this_property": ["r²SCAN single point with band energies, 4 runs (7 atoms, 75 k-points): from 3 s (bands at 1 k-point) to 17 s (bands at 204 k-points) on 4 vCPUs (AMD EPYC), summing to 42 s.", "r²SCAN single point with band energies, 2 runs (7 atoms, 75 k-points, bands at 320 k-points): 6 s each on 16 vCPUs (AMD EPYC).", "BoltzTraP2, band interpolation and Boltzmann transport (7 atoms, 3 bands, 426 irreducible k-points): 5 s on 4 vCPUs (AMD EPYC).", "Together these used 6.3 vCPU-minutes."]}}